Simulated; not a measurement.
{"formula": "Cs3Hg2F9", "space_group": "P-3m1", "property": "electric field gradients and quadrupole couplings", "method": {"name": "r²SCAN", "program": "dft", "known_error": "These runs use the DFT code's usual PAW data, as the ground state did."}, "notes": ["The gradients are for atoms at rest. Vzz is the tensor's principal value of largest size. A coupling is the size of eQVzz/h, for the isotope's tabulated quadrupole moment Q (Stone, IAEA, INDC(NDS)-0833, 2021). A site's number counts its element's sites in the structure's order.", "Spin–orbit coupling is left out, which can move the gradients at and beside Hg. In our tests it moved some heavy elements' by next to nothing, and Bi's in Bi₂Se₃ by over half.", "We haven't compared a gradient at Hg with measurement, so the known error doesn't cover it.", "The remaining notes are on the crystal's structure and ground state.", "r²SCAN can choose the wrong magnetic order, or give one to a crystal that really has none."], "caution": "The crystal's structure or ground state is in some doubt; see the notes after the results.", "structure": {"cell": {"a": 6.381, "c": 8.063}, "sites": [["Cs", "1a", 0, 0, 0], ["Cs", "2d", "1/3", "2/3", 0.3657], ["Hg", "2d", "1/3", "2/3", 0.8455], ["F", "3e", 0.5, 0, 0], ["F", "6i", 0.1747, 0.8253, 0.6976]], "relaxed_in": "r²SCAN", "starting_structure": "a calculated one from the Alexandria database"}, "values": {"sites": {"Cs1": {"Vzz_1e21_V_per_m2": -7.87, "asymmetry": 0.06, "isotope": "133Cs", "quadrupole_coupling_size_MHz": 0.653, "highest_NQR_line_MHz": 0.14}, "Cs2": {"Vzz_1e21_V_per_m2": 4.29, "asymmetry": 0.15, "isotope": "133Cs", "quadrupole_coupling_size_MHz": 0.356, "highest_NQR_line_MHz": 0.076}, "Hg": {"Vzz_1e21_V_per_m2": 7.16, "asymmetry": 0.37, "Vzz_axis": "at 29° to its shortest bond (to F)", "isotope": "201Hg", "quadrupole_coupling_size_MHz": 67.0, "highest_NQR_line_MHz": 34.2}, "F1": {"Vzz_1e21_V_per_m2": 20.9, "asymmetry": 0.01}, "F2": {"Vzz_1e21_V_per_m2": 18.6, "asymmetry": 0.0}}}, "ground_state": {"method": "r²SCAN", "program": "dft", "energy_above_hull_meV_per_atom": 34, "magnetic_order": "antiferromagnetic"}, "notes_on_the_results": {"notes": ["The gradients are those of the magnetic state, whose order, uneven filling of the orbitals or slight distortion can give a site a gradient or an asymmetry that the structure's symmetry forbids. Where it makes a site's atoms differ, the largest is given. Vzz runs from +19.5 to +20.9 at F1 and from +15.6 to +18.6 at F2. An NQR line leaves out the hyperfine field of that order, which would split it.", "The remaining notes are on the crystal's structure and ground state.", "In its magnetic order, a distortion strains the crystal by up to 1.4% and shifts atoms by up to 0.02 Å, which is averaged out in the structure that is given.", "In r²SCAN, a gap as narrow as this crystal's is often half the real one, or less."]}, "run_times": {"this_property": ["r²SCAN single point with electric field gradients (28 atoms, 192 k-points, spin-polarised): 48 s on 16 vCPUs (Intel Xeon)."]}}